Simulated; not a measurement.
{"formula": "BaSi2TeO8", "space_group": "C2/m", "property": "electric field gradients and quadrupole couplings", "method": {"name": "r²SCAN", "program": "dft", "known_error": "In our tests on 74 crystals, 83 quadrupole couplings of various elements lay typically 10% from the measured ones, and within 25% four times in five, though small ones can be far off."}, "notes": ["The gradients are for atoms at rest. Vzz is the tensor's principal value of largest size. A coupling is the size of eQVzz/h, for the isotope's tabulated quadrupole moment Q (Stone, IAEA, INDC(NDS)-0833, 2021). A site's number counts its element's sites in the structure's order.", "Spin–orbit coupling is left out, which can move the gradients at and beside Te. In our tests it moved some heavy elements' by next to nothing, and Bi's in Bi₂Se₃ by over half.", "The remaining notes are on the crystal's structure and ground state.", "The gap in r²SCAN is typically 20 to 30% too narrow, by our tests."], "values": {"sites": {"Ba": {"Vzz_1e21_V_per_m2": -13.1, "asymmetry": 0.12, "isotope": "137Ba", "quadrupole_coupling_size_MHz": 74.8, "highest_NQR_line_MHz": 37.5}, "Si": {"Vzz_1e21_V_per_m2": -4.81, "asymmetry": 0.07}, "Te": {"Vzz_1e21_V_per_m2": 4.61, "asymmetry": 0.46}, "O1": {"Vzz_1e21_V_per_m2": 13.3, "asymmetry": 0.43, "Vzz_axis": "at 32° to its shortest bond (to Si)", "isotope": "17O", "quadrupole_coupling_size_MHz": 8.22, "highest_NQR_line_MHz": 2.38}, "O2": {"Vzz_1e21_V_per_m2": 3.63, "asymmetry": 0.17, "Vzz_axis": "towards a neighbouring Si", "isotope": "17O", "quadrupole_coupling_size_MHz": 2.25, "highest_NQR_line_MHz": 0.67}, "O3": {"Vzz_1e21_V_per_m2": 12.3, "asymmetry": 0.38, "Vzz_axis": "at 36° to its shortest bond (to Si)", "isotope": "17O", "quadrupole_coupling_size_MHz": 7.62, "highest_NQR_line_MHz": 2.23}}}, "structure": {"cell": {"a": 8.085, "b": 5.261, "c": 7.992, "beta": 93.94}, "sites": [["Ba", "2a", 0, 0, 0], ["Si", "4i", 0.3669, 0, 0.7025], ["Te", "2c", 0, 0, 0.5], ["O", "4i", 0.2318, 0, 0.5405], ["O", "4i", 0.3119, 0, 0.8867], ["O", "8j", 0.0153, 0.2472, 0.3259]], "relaxed_in": "r²SCAN", "starting_structure": "a calculated one from the Alexandria database"}, "ground_state": {"method": "r²SCAN", "program": "dft", "energy_above_hull_meV_per_atom": 68, "magnetic_order": "none"}, "notes_on_the_results": {"notes": ["By Löwdin's projections, O1's p orbital along the axis of Vzz holds 1.50 electrons, and the two across it 1.83 each on average; O2's p orbital along the axis of Vzz holds 1.65 electrons, and the two across it 1.74 each on average; O3's p orbital along the axis of Vzz holds 1.50 electrons, and the two across it 1.81 each on average. These counts move charge from anions to cations, so they compare only between sites with like neighbours, and to about 0.03 electron. In our tests such counts followed large changes of a gradient, but not always those of about 10%."]}, "run_times": {"this_property": ["r²SCAN single point with electric field gradients (12 atoms, 256 k-points): 16 s on 4 vCPUs (AMD EPYC).", "r²SCAN single point (12 atoms, 256 k-points): 19 s on 4 vCPUs (AMD EPYC).", "Together these used 2.3 vCPU-minutes."]}}